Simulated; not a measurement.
{"material": "amorphous SiO₂/largely crystalline HfO₂ with an oxide layer of 50% Nb and 50% Ta", "family": "dipole layers between amorphous silica and largely crystalline hafnia", "design": {"dopant": "Nb", "codopant": "Ta", "share": 50}, "added_cations_1e14_per_cm2": {"Nb": 3.63, "Ta": 3.63}, "method": "Learned potentials made this structure. NEP89 quenched the two films, and PET-MAD relaxed them, and then, with every mass set to 25 u, melted the middle of the stack at 5000 K, held it at 3200 K for 4.5 ps, cooled it to 1400 K in 9 ps and then to 100 K, and relaxed it. r²SCAN at 500 eV (PAW, Γ point, dipole correction) then relaxed it for up to 12 steps, towards 0.12 eV/Å. Atoms tagged 0 stayed where the potentials put them, and those tagged 2 moved as one body. The undoped stacks' and crystalline oxides' values were calculated beforehand in the DFT code, with the same PAW files. A threshold shift is the vacuum step of a blank, which is the same stack with a layer of HfO₂, less this stack's.", "check_against_measurements": "This method missed its check: for six elements, differences between mean shifts were 0.32 V off, where 0.25 was allowed and predicting no change gives 0.44. That supports a large change's direction, and not its size. The other quantities are unchecked. No measured shift was compared for Nb.", "limits": "There is no silicon channel, gate metal or fixed charge, and the layer was put at the interface by hand. The potentials have no explicit long-range electrostatics. PET-MAD's energies favour large dipoles more than r²SCAN's do, so it probably exaggerates differences between layers. The slab's free faces can set its gap. The melt's height is fixed by an assumed volume for each oxide, which the added thickness mostly repeats.", "note": "This is one small glass. Its step scatters from glass to glass by 0.6 to 1.2 V, depending on the layer, so only the mean of many is a prediction. A state's shares are as the DFT code divides it among the atoms, and another division would give other shares.", "zero_of_the_shifts": "The blank only adds HfO₂ to HfO₂, which should shift nothing, yet its vacuum step lies 0.26 ± 0.05 V from that of the stack with no layer, for an unknown cause. So the zero of these shifts is unsure by about that much, and those from the blank were mostly more negative than the measured ones. This layer's mean shift is negative from the blank and positive from the stack with no layer, so the calculation doesn't show which way it moves a threshold.", "threshold_shift_of_all_cells_V": {"mean": -0.201, "standard_error": 0.067, "cells": 128, "mean_from_the_stack_with_no_layer": 0.063}, "r2SCAN": {"vacuum_step_hafnia_less_silica_eV": -1.076, "slab_gap_eV": 3.438, "highest_filled_state_shares": {"O": 0.95, "Si": 0.0, "Hf": 0.05, "Ta": 0.0, "Nb": 0.0}, "lowest_empty_state_shares": {"O": 0.31, "Si": 0.01, "Hf": 0.02, "Ta": 0.12, "Nb": 0.54}, "threshold_shift_V": -0.449, "largest_force_left_eV_per_angstrom": 0.148, "dopants": {"Nb": {"effective_coordination_number": 4.8, "oxygen_bond_angstrom": 1.914, "share_of_its_oxygens_on_Si": 0.32, "share_of_its_oxygens_on_Hf": 0.42}, "Ta": {"effective_coordination_number": 5.31, "oxygen_bond_angstrom": 1.952, "share_of_its_oxygens_on_Si": 0.19, "share_of_its_oxygens_on_Hf": 0.57}}, "Si_O_Si_bridges": 43, "oxygens_on_one_Si": 10, "O_O_bonds": 0}, "structure_from_the_learned_potentials": {"cell_angstrom": [10.5, 10.5, 30.0], "elements": "O Si Si O O O Si O O O O Si O Si Si O Si Si O O O Si Si O O O O O O O O O Si O O O Si Si O O O Si O O O O Si O Si O Si O O O O Si O O Si Si O O Si Si O O Si O Si O O O Hf O O Hf O O Hf O O O Hf Hf Hf O O Hf O O Hf O O Hf O O O Hf O O O O O O Hf Hf O O O O O O O O O O O Hf Hf O O O O O O Hf Hf O O Hf O O Hf Hf Hf O O O O Hf O Hf Hf Hf Ta O Nb Nb O O Nb O O O O O O Ta O O Ta O O Ta O O O Nb O O O O", "tags": "1101111001111010111110111011011110010100000000110000011001111100100100001221221122211221221112221111111221112112122212211121221222112222211112211111111111111111111111111111", "positions_angstrom": [[1.398, 2.481, 9.845], [1.703, 8.119, 9.555], [0.545, 3.571, 8.999], [0.068, 1.983, 12.176], [10.332, 4.416, 10.212], [9.393, 3.643, 13.928], [7.475, 2.615, 10.538], [4.433, 6.752, 5.412], [5.133, 9.379, 5.908], [7.305, 10.028, 9.79], [4.847, 5.472, 9.649], [9.697, 5.669, 11.034], [6.772, 9.984, 14.073], [8.955, 9.348, 7.049], [7.486, 0.756, 14.77], [5.259, 4.156, 5.468], [1.427, 7.07, 12.964], [10.31, 8.84, 11.702], [3.837, 9.516, 12.796], [6.103, 1.846, 10.175], [8.641, 5.45, 12.248], [8.358, 6.497, 8.303], [3.377, 10.118, 11.361], [3.337, 7.099, 17.173], [2.132, 3.468, 12.267], [4.256, 7.725, 7.85], [8.886, 6.485, 9.86], [8.924, 5.989, 15.038], [6.817, 6.023, 8.226], [7.916, 2.613, 12.084], [1.244, 8.65, 12.529], [9.329, 8.35, 12.963], [5.897, 0.333, 9.621], [9.848, 2.943, 8.025], [9.446, 10.3, 8.263], [5.511, 1.38, 18.915], [4.066, 5.213, 5.846], [1.499, 2.2, 11.457], [5.896, 3.523, 7.879], [5.955, 1.586, 5.953], [10.474, 4.151, 5.736], [6.244, 3.152, 6.333], [1.408, 8.662, 8.086], [2.59, 8.597, 5.845], [10.284, 9.016, 6.124], [8.441, 7.936, 7.623], [8.408, 4.957, 13.79], [9.648, 10.163, 11.044], [6.064, 0.06, 6.567], [7.864, 3.404, 6.146], [1.165, 8.214, 6.553], [2.559, 4.74, 5.399], [1.379, 4.453, 7.902], [8.658, 1.749, 9.842], [2.495, 0.945, 11.628], [1.242, 4.994, 6.35], [0.971, 6.608, 6.382], [2.501, 6.69, 9.459], [9.224, 2.316, 13.01], [8.813, 0.148, 9.718], [4.786, 10.297, 10.613], [7.198, 4.125, 10.021], [9.262, 3.897, 6.811], [3.867, 6.323, 8.639], [2.61, 9.168, 10.332], [5.434, 0.229, 8.067], [4.122, 8.143, 6.252], [0.26, 8.089, 10.302], [6.134, 4.733, 8.94], [9.126, 5.378, 7.452], [7.634, 10.082, 6.41], [3.843, 5.244, 7.446], [3.946, 2.722, 18.503], [5.483, 7.705, 22.784], [5.482, 10.429, 22.591], [0.314, 2.844, 18.355], [8.982, 7.705, 22.783], [7.234, 5.219, 24.546], [1.98, 4.998, 20.44], [8.981, 6.446, 18.866], [8.985, 10.428, 22.592], [0.232, 2.778, 24.596], [8.982, 3.926, 24.173], [8.961, 5.087, 20.468], [7.219, 2.512, 19.316], [3.732, 5.22, 24.546], [8.981, 2.454, 22.783], [3.709, 7.813, 19.27], [3.732, 8.028, 24.598], [7.232, 2.777, 24.601], [8.99, 10.489, 20.344], [0.262, 0.846, 20.937], [2.206, 4.672, 15.217], [8.984, 9.175, 24.174], [0.233, 8.027, 24.597], [0.233, 10.47, 24.548], [0.259, 7.216, 17.181], [1.684, 5.741, 16.959], [5.484, 8.485, 17.798], [4.542, 2.707, 16.593], [5.686, 3.825, 18.807], [7.293, 9.695, 19.385], [9.356, 8.502, 20.335], [0.232, 5.22, 24.546], [1.983, 3.925, 24.172], [6.968, 7.726, 19.182], [3.675, 3.869, 20.34], [8.608, 4.023, 18.666], [7.232, 10.468, 24.548], [5.387, 8.394, 20.388], [7.996, 0.569, 16.299], [8.984, 5.179, 22.588], [3.801, 1.096, 21.033], [1.983, 10.428, 22.591], [5.483, 5.179, 22.59], [5.483, 2.454, 22.785], [7.256, 1.138, 20.939], [5.483, 3.926, 24.173], [7.232, 6.59, 23.072], [10.167, 9.616, 18.33], [0.254, 3.876, 20.189], [0.187, 6.359, 20.902], [1.983, 2.454, 22.783], [10.442, 4.539, 17.048], [3.733, 2.778, 24.599], [3.732, 1.339, 23.074], [5.429, 5.018, 20.435], [7.233, 8.027, 24.6], [1.982, 5.179, 22.59], [1.983, 9.175, 24.174], [3.705, 9.841, 19.286], [3.612, 6.418, 20.921], [0.232, 6.589, 23.072], [5.484, 9.176, 24.174], [0.231, 1.339, 23.073], [1.982, 7.706, 22.781], [3.732, 10.469, 24.549], [0.952, 6.961, 14.52], [5.246, 6.355, 18.931], [2.127, 0.219, 20.343], [2.015, 1.69, 18.925], [7.232, 1.34, 23.074], [3.732, 6.59, 23.072], [5.453, 10.404, 20.339], [8.594, 5.285, 17.095], [2.905, 6.374, 12.912], [9.766, 7.991, 14.84], [5.774, 3.614, 15.412], [7.222, 6.402, 20.834], [0.495, 6.194, 11.938], [2.932, 4.56, 13.568], [5.032, 5.189, 16.236], [8.865, 1.038, 13.934], [9.066, 1.57, 18.974], [0.269, 9.584, 15.302], [2.2, 4.074, 18.138], [5.163, 7.639, 14.886], [5.483, 8.768, 13.41], [6.194, 7.829, 12.154], [7.256, 3.854, 20.81], [9.76, 10.422, 16.682], [4.517, 3.78, 13.846], [1.653, 8.709, 19.908], [0.153, 7.738, 19.178], [1.786, 6.409, 18.991], [6.459, 1.967, 14.731], [7.163, 6.618, 17.226], [5.215, 7.006, 16.651], [6.869, 4.688, 14.076], [7.47, 3.963, 16.468], [8.603, 8.592, 16.063], [0.143, 1.539, 16.786]]}, "structure_after_r2SCAN": {"cell_angstrom": [10.5, 10.5, 30.0], "elements": "O Si Si O O O Si O O O O Si O Si Si O Si Si O O O Si Si O O O O O O O O O Si O O O Si Si O O O Si O O O O Si O Si O Si O O O O Si O O Si Si O O Si Si O O Si O Si O O O Hf O O Hf O O Hf O O O Hf Hf Hf O O Hf O O Hf O O Hf O O O Hf O O O O O O Hf Hf O O O O O O O O O O O Hf Hf O O O O O O Hf Hf O O Hf O O Hf Hf Hf O O O O Hf O Hf Hf Hf Ta O Nb Nb O O Nb O O O O O O Ta O O Ta O O Ta O O O Nb O O O O", "tags": "1101111001111010111110111011011110010100000000110000011001111100100100001221221122211221221112221111111221112112122212211121221222112222211112211111111111111111111111111111", "positions_angstrom": [[1.353, 2.371, 9.724], [1.706, 8.113, 9.548], [0.545, 3.571, 8.999], [0.139, 1.961, 12.12], [10.384, 4.406, 10.215], [9.428, 3.63, 13.821], [7.495, 2.615, 10.482], [4.433, 6.752, 5.412], [5.133, 9.379, 5.908], [7.311, 10.013, 9.784], [4.839, 5.457, 9.645], [9.771, 5.697, 10.98], [6.861, 9.819, 13.58], [8.955, 9.348, 7.049], [7.376, 0.633, 14.358], [5.259, 4.156, 5.468], [1.478, 7.086, 12.912], [10.31, 8.83, 11.731], [3.83, 9.422, 12.737], [6.121, 1.841, 10.152], [8.663, 5.474, 12.121], [8.358, 6.497, 8.303], [3.386, 10.093, 11.334], [3.256, 7.029, 16.64], [2.167, 3.526, 11.902], [4.256, 7.725, 7.85], [8.957, 6.5, 9.814], [8.865, 5.922, 14.859], [6.817, 6.023, 8.226], [7.986, 2.651, 12.001], [1.267, 8.67, 12.529], [9.38, 8.278, 12.966], [5.911, 0.325, 9.615], [9.848, 2.943, 8.025], [9.446, 10.3, 8.263], [5.375, 1.206, 18.368], [4.066, 5.213, 5.846], [1.523, 2.159, 11.327], [5.896, 3.523, 7.879], [5.955, 1.586, 5.953], [10.474, 4.151, 5.736], [6.244, 3.152, 6.333], [1.408, 8.662, 8.086], [2.59, 8.597, 5.845], [10.284, 9.016, 6.124], [8.441, 7.936, 7.623], [8.409, 4.912, 13.603], [9.649, 10.144, 11.041], [6.064, 0.06, 6.567], [7.864, 3.404, 6.146], [1.165, 8.214, 6.553], [2.559, 4.74, 5.399], [1.379, 4.453, 7.902], [8.664, 1.73, 9.796], [2.527, 0.933, 11.585], [1.242, 4.994, 6.35], [0.971, 6.608, 6.382], [2.496, 6.68, 9.452], [9.28, 2.296, 12.916], [8.817, 0.13, 9.718], [4.818, 10.296, 10.633], [7.219, 4.126, 9.987], [9.262, 3.897, 6.811], [3.867, 6.323, 8.639], [2.633, 9.173, 10.279], [5.434, 0.229, 8.067], [4.122, 8.143, 6.252], [0.286, 8.08, 10.329], [6.134, 4.733, 8.94], [9.126, 5.378, 7.452], [7.634, 10.082, 6.41], [3.843, 5.244, 7.446], [3.828, 2.554, 17.981], [5.361, 7.533, 22.24], [5.36, 10.256, 22.046], [0.379, 2.872, 17.791], [8.86, 7.533, 22.238], [7.112, 5.047, 24.001], [1.925, 4.881, 19.926], [8.991, 6.132, 18.329], [8.863, 10.256, 22.047], [0.11, 2.606, 24.051], [8.86, 3.754, 23.628], [8.897, 4.846, 19.948], [7.09, 2.324, 18.717], [3.61, 5.047, 24.001], [8.858, 2.282, 22.238], [3.591, 7.648, 18.748], [3.61, 7.855, 24.053], [7.11, 2.605, 24.056], [8.848, 10.254, 19.848], [0.1, 0.718, 20.387], [2.206, 4.509, 14.772], [8.862, 9.003, 23.63], [0.111, 7.855, 24.053], [0.111, 10.298, 24.004], [0.206, 7.288, 16.753], [1.606, 5.735, 16.362], [5.456, 8.323, 17.284], [4.412, 2.498, 16.075], [5.573, 3.655, 18.29], [7.128, 9.583, 18.865], [8.983, 8.207, 19.71], [0.109, 5.048, 24.001], [1.861, 3.753, 23.628], [6.903, 7.604, 18.705], [3.568, 3.729, 19.81], [8.709, 3.671, 18.188], [7.11, 10.296, 24.003], [5.279, 8.238, 19.848], [7.669, 0.467, 15.943], [8.862, 5.007, 22.044], [3.644, 0.936, 20.475], [1.861, 10.256, 22.046], [5.361, 5.007, 22.045], [5.361, 2.282, 22.241], [7.149, 1.004, 20.384], [5.361, 3.754, 23.628], [7.11, 6.418, 22.528], [10.187, 9.567, 18.101], [0.235, 3.732, 19.704], [0.079, 6.237, 20.382], [1.861, 2.282, 22.238], [10.402, 4.555, 16.575], [3.611, 2.606, 24.054], [3.61, 1.167, 22.529], [5.35, 4.858, 19.893], [7.111, 7.855, 24.055], [1.86, 5.007, 22.045], [1.861, 9.003, 23.629], [3.551, 9.661, 18.748], [3.499, 6.279, 20.396], [0.11, 6.417, 22.527], [5.361, 9.004, 23.63], [0.109, 1.167, 22.528], [1.86, 7.534, 22.237], [3.61, 10.297, 24.004], [1.017, 6.891, 14.468], [5.088, 6.19, 18.407], [1.969, 0.063, 19.791], [1.939, 1.55, 18.372], [7.11, 1.168, 22.53], [3.61, 6.418, 22.527], [5.308, 10.248, 19.796], [8.471, 5.037, 16.665], [2.988, 6.481, 12.777], [9.816, 8.055, 14.94], [5.696, 3.431, 14.999], [7.111, 6.206, 20.288], [0.565, 6.166, 11.914], [3.02, 4.579, 13.172], [4.881, 5.005, 15.788], [8.855, 0.99, 13.759], [8.805, 1.143, 18.274], [0.113, 9.679, 15.257], [2.149, 3.958, 17.556], [5.386, 7.403, 14.436], [5.538, 8.596, 12.989], [6.072, 7.726, 11.6], [7.174, 3.68, 20.216], [9.418, 10.564, 16.615], [4.575, 3.711, 13.345], [1.524, 8.51, 19.532], [0.041, 7.602, 18.735], [1.682, 6.272, 18.444], [6.32, 1.807, 14.174], [7.054, 6.333, 16.863], [5.158, 6.82, 16.201], [6.874, 4.609, 13.844], [7.312, 3.613, 16.188], [8.509, 8.553, 16.079], [-0.076, 1.599, 16.31]]}, "run_times": ["melt and quench of 2 cells with the learned potential PET-MAD, 64 runs (172 atoms): 2,566 to 5,999 s each on 4 vCPUs (AMD EPYC, Intel Xeon).", "r²SCAN relaxation, 128 runs (172 atoms): 135 to 1,030 s each on 16 vCPUs (AMD EPYC, Intel Xeon).", "HSE06 single point, 4 runs (172 atoms): 442 to 1,088 s each on 16 vCPUs (AMD EPYC, Intel Xeon)."]}